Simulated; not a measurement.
{"step": "RuCl4* + H* → RuCl3* + HCl*", "covered_by": "H*, 12 in the cell, or 11.8 a nm²", "face": "Ru(0001)", "about": "Part of a network of reactions for the thermal atomic layer deposition of Ru on itself. The slab was cut from the crystal at rev-vdW-DF2's lattice (a = 2.711, c = 4.276 Å), and is 6.4 Å thick, with its lowest 50% of atoms held. In rev-vdW-DF2's tests of this slab with Cl, CO and an adatom, a finer k-mesh than the energies' moved an energy of adsorption by up to 0.01 eV (0.5%), a wider cell (where the site was the same) by 0.01 eV (0.6%), and more held layers by 0.07 eV (3.3%), where the percentages are of those energies' mean size.", "method": "Plane-wave PAW DFT in our DFT code. rev-vdW-DF2 made the structures and vibrations, from starts that learned potentials proposed, and r²SCAN+rVV10, optB88-vdW and RPBE are single points on those structures. optB88-vdW is close kin to rev-vdW-DF2, so their agreement shows little. RPBE has no dispersion, so it binds large fragments too weakly, to the slab and to each other. A star marks what is adsorbed. Energies are electronic, with no zero-point energy unless they say so. PET-MAD ran with D3 dispersion. The slab is Ru64, with its lowest 32 atoms held, in a cell of 1.02 nm² by 25 Å, with a dipole correction. Its k-mesh is 2×2 shifted for structures and 3×3 shifted for energies, which are extrapolated from a Gaussian smearing of 0.2 eV. Each energy had a search for lower electronic states. rev-vdW-DF2's also tested for a magnet, and the other methods have spin only where it found one. In a bond or a structure the slab's atoms are marked (s) and the layer's (l), and z is from the slab's highest atom under the layer alone. Atoms count as bonded within 1.22 times the sum of their covalent radii plus 0.1 Å, and hollows of different stacking aren't told apart. Wavenumbers are with the slab held still, so by the reduced mass the stretch of a bond to one of its atoms is too low, by up to about half where that atom is much the lighter. The layer is held still too, so the stretch of a heavy atom's bond to one of its light atoms can be several times too low. The layer's copies are spectators, and whatever the equation names is added to them. Every structure has that same count, which stay whole on the slab but are arranged anew, and its energy is taken against the layer alone, as its own search arranged it, which needn't be the lowest way. What is added can squeeze the spectators into the rest of a small cell, which can cost more than on a wide face at this coverage. Only a metal atom that is added, bare or in a complex, may bond to spectators, and not if one of its ligands is their like. Any other bond to one counts as another species, and so as another step. Whether such a layer would form, or last at a process's temperature, isn't tested here. Each reactant and product is at its lowest found, in a cell of its own with the whole layer. But RuCl4* was sought by landing the free molecule, so a lower form may lie behind a barrier. A path may pass through such a form, and the values still count from the given one.", "the_layer_alone_in_rev-vdW-DF2": {"copies_by_their_bonds": {"H to 3 Ru": 12}}, "search": "The learned potential PET-MAD began 18 scans and 40 guesses with the bonds half made, and refined the lowest. DFT tried 2 of its lowest paths, and a lower one may exist. Moves between sites, of the spectators too, are taken to be faster than the step.", "known_errors": ["Against 15 barriers of small molecules on Ru, Rh, Ir and NiAl, derived from measurements (three are those of functionals that match molecular beams, one of them RPBE), the mean absolute error was 0.41 eV (46% of the mean size) in rev-vdW-DF2, 0.50 (55%) in r²SCAN+rVV10, 0.35 (39%) in optB88-vdW and 0.16 (18%) in RPBE. On average rev-vdW-DF2 put the 7 from the gas 0.56 eV (77%) too low, the 5 splittings on the surface 0.29 eV (31%) too low and the 3 recombinations 0.28 eV (22%) too high. In rev-vdW-DF2, 29 differences between them of over 0.2 eV (0.87 on average) were 58% off, and 86% had the right sign. So rev-vdW-DF2 missed our pass mark (0.2 eV and 25%, with differences under 50% off and 85% right in sign). RPBE met it. Trends between faces are barely tested. No measured case had a halogen, a precursor or a large ligand, or was on Mo or a silicide.", "In all 26 whole reactions that were checked against tabulated enthalpies (of metal halides, carbonyls and RuO₄), all four methods put the way from the gaseous precursor to the film too far uphill, by a mean 1.6 to 1.9 eV a molecule (47% to 57% of the mean size). Their spread doesn't show this error, and how it's shared among the steps is unknown.", "That check is of clean faces. Among spectators only two values were checked, water's binding among O on Ru and CO's barrier to burning among O on Rh (with 0.44 of a layer, against the measured 0.5), and the mean absolute error was 0.18 eV (20% of the mean size) in rev-vdW-DF2, 0.33 (37%) in r²SCAN+rVV10, 0.18 (21%) in optB88-vdW and 0.27 (30%) in RPBE. These are too few for a pass.", "A lower arrangement may exist. A fragment that is no step's reactant has seldom had such a start.", "Of 161 random states and tops on covered faces, a search twice as long from another seed found one lower by over 0.1 eV for 29 (18%), by 1.12 eV at most, and only a higher one for 25. It found one for 1 of the 2 that had none.", "In 14 random cases with no spin in the narrower cells, VASP's r²SCAN+rVV10 gave the saddles' heights over their two ends within 0.008 eV of this program's on average (1.0% of their mean size), and 0.04 eV at worst."], "outcome": "The top is a saddle that was converged on DFT's forces, with a negative curvature along its mode. DFT relaxations from its two sides gave the structures before and after it. Those could stop at 0.05 eV/Å, so either may be a shelf and no true minimum. It's the highest point of a path of several stages, not all of which DFT followed.", "top_above_the_reactants_eV": {"covered": {"rev-vdW-DF2": 2.25, "r²SCAN+rVV10": 2.55, "optB88-vdW": 2.32, "RPBE": 1.9, "range": "0.65 eV, 29% of their mean size (0.30 eV without RPBE)"}}, "rates": {"about": "By transition-state theory, at kT/h over the highest in free energy of the top and the two sides, with no tunnelling, diffusion or count of equivalent paths. Where two fragments meet, a constant is per site, and is to be multiplied by both coverages. The adsorbate's atoms vibrate harmonically on a rigid slab, with imaginary modes and those under 50 cm⁻¹ raised to that, which understates the entropy of what is loosely bound. They leave out the layer's own vibrations and the entropy of its arrangements. The products apart have no energy here, so no rise to them is counted.", "°C": [200, 300, 400], "forward": {"rev-vdW-DF2_zero_point_change_to_the_top_eV": -0.12, "rev-vdW-DF2_prefactor_over_the_top_at_300_°C_per_s": "7.3e+13", "log10_rate_constant_per_s": {"rev-vdW-DF2": [-8.9, -4.8, -1.9], "r²SCAN+rVV10": [-12.1, -7.4, -4.2], "optB88-vdW": [-9.7, -5.4, -2.5], "RPBE": [-5.2, -1.7, 0.7], "range": [6.9, 5.7, 4.9], "range_without_RPBE": [3.2, 2.6, 2.3]}}}, "in_rev-vdW-DF2": {"apart": {"RuCl4*": "Ru to 1 Ru; Cl to 1 Ru (×2); Cl to 2 Ru (×2)", "H*": "H to 3 Ru"}, "along_the_path": {"before": {"eV_against_the_top_on_the_structures_mesh": -0.75, "parting_Ru1–Cl4_Å": 2.3, "forming_Cl4–H6_Å": 2.63, "bonded": "Ru to 3 Ru; Cl to 2 Ru (×2); H to 3 Ru"}, "top": {"eV_against_the_top_on_the_structures_mesh": 0.0, "parting_Ru1–Cl4_Å": 2.57, "forming_Cl4–H6_Å": 1.6, "bonded": "Ru to 3 Ru; Cl to 2 Ru (×2); H to 1 Ru"}, "after": {"eV_against_the_top_on_the_structures_mesh": -0.15, "parting_Ru1–Cl4_Å": 2.92, "forming_Cl4–H6_Å": 1.32, "bonded": "Ru to 3 Ru; Cl to 2 Ru (×2)"}}, "at_the_top": {"bonds_to_the_slab_Å": {"Ru1–Ru(s)": [2.43, 2.71, 2.72], "Cl2–Ru(s)": [2.43, 2.59], "Cl3–Ru(s)": [2.49, 2.55], "H6–Ru(s)": [1.99]}, "own_bonds_Å": {"Ru1–Cl2": 2.36, "Ru1–Cl3": 2.37, "Ru1–Cl4": 2.57, "Ru1–Cl5": 2.29, "Cl4–H6": 1.6}, "bader_charge_e": -0.72, "bader_charges_e": {"Ru1": 0.68, "Cl2": -0.37, "Cl3": -0.37, "Cl4": -0.37, "Cl5": -0.41, "H6": 0.12}, "work_function_eV": {"the_layer_alone": 5.26, "with_it": 5.9}, "wavenumbers_cm-1": "758i 42 55 63 85 110 116 132 136 152 196 221 225 252 278 346 411 594", "to_the_nearest_spectators_Å": ["H6–H(l) 2.57", "Ru1–H(l) 2.77", "Cl4–H(l) 2.82"]}}, "notes": ["The clean face's top is no saddle.", "Where a top lies below the reactants or the products, the barrier is only the rise to the higher of those."], "doubts": ["Some of these results are doubtful; see the notes after them."], "notes_on_the_results": {"doubts": ["On PET-MAD 47 of 112 starts of RuCl4* on the clean face broke up, so it may split as it lands. Its state is only the lowest that stayed whole.", "Past the top the new bond has formed, but the products are still joined. DFT didn't follow the rest of the way, so the barrier may be too low."]}, "run_times": ["a search for a fragment's layers with the learned potential PET-MAD (88 atoms): 776 s on 16 vCPUs (AMD EPYC).", "anneals by molecular dynamics, and relaxations with a learned potential, and not DFT (76 atoms): 118 s on one shared H100.", "relaxations with a learned potential, and not DFT (76 atoms): 1 s on one shared H100.", "rev-vdW-DF2 relaxation of a slab in our DFT code, 4 runs (76 atoms): 24 to 34 s each on 16 vCPUs (AMD EPYC).", "rev-vdW-DF2 single point on a slab in our DFT code, with a search for lower electronic states, 4 runs (76 to 82 atoms): 15 to 396 s each on 16 vCPUs (AMD EPYC).", "a search for a fragment's poses with the learned potential PET-MAD (69 atoms): 851 s on 16 vCPUs (AMD EPYC).", "a search for a step's saddles with the learned potential PET-MAD, 2 runs (70 to 82 atoms): 1,740 to 2,995 s each on 16 vCPUs (AMD EPYC).", "a search for a fragment's poses among spectators with the learned potential PET-MAD (81 atoms): 475 s on 16 vCPUs (AMD EPYC).", "rev-vdW-DF2 search for a saddle and its ends in our DFT code, with the learned potential PET-MAD choosing the steps (82 atoms): 6,736 s on 16 vCPUs (AMD EPYC).", "r²SCAN+rVV10 single point on a slab in our DFT code, with a search for lower electronic states, 2 runs (76 to 82 atoms): 146 to 261 s each on 16 vCPUs (AMD EPYC, Intel Xeon).", "optB88-vdW single point on a slab in our DFT code, with a search for lower electronic states, 2 runs (76 to 82 atoms): 32 to 112 s each on 16 vCPUs (AMD EPYC, Intel Xeon).", "RPBE single point on a slab in our DFT code, with a search for lower electronic states, 2 runs (76 to 82 atoms): 27 to 136 s each on 16 vCPUs (AMD EPYC, Intel Xeon).", "rev-vdW-DF2 force constants of an adsorbate by finite differences in our DFT code (82 atoms): 402 s on 16 vCPUs (AMD EPYC)."]}